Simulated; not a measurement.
{"material": "amorphous HfAl₂O₅", "defect": "Rh in place of Al", "method": "These results are calculated by density functional theory, in the hybrid HSE06 unless a key names another functional. The film is modelled by 6 periodic cells, with no surface, which were chosen from 8 for a low energy and a wide gap. First the learned potential PET-MAD-S 1.6 quenched them from the melt at about 70 K/ps, with springs to keep hot anions from pairing. r²SCAN then aged each by keeping whichever of over 100 local disturbances lowered it, and r²SCAN+rVV10 relaxed it to zero stress. Plain r²SCAN then relaxed its atoms once more. Each site is a random Al atom of a cell. The film only relaxes about the defect, and isn't melted or annealed with it, so an impurity that was there during growth may be bonded otherwise. Our plane-wave PAW DFT code relaxed each charge at fixed volume and spin, first in r²SCAN (500 eV) from distorted starts and from the neighbouring charges' structures, and then in HSE06 (450 eV) from the best of those, at the k-point (¼, ¼, ¼), with Γ too for the band edges. Spin–orbit coupling and zero-point motion are left out. Charged cells have Kumagai and Oba's correction, and vertical levels that of Gake et al., both in our own code, with the film's dielectric constants from perturbation theory in r²SCAN, at Γ in one to three of its cells.", "known_error": "In our tests, mostly on vacancies, H and main-group guests in oxides and nitrides, a site's thermodynamic level in HSE06 moved by 0.05 eV in VASP at the same structures (root mean square), by 0.2 in a cell four times as large, and by 0.2 with 60% more starts, which moved a mean of six sites by 0.1. Most hardly moved, and a few by 1 eV or more. Those starts moved HSE06's vertical levels by 0.4 eV, and formation energies in both HSE06 and r²SCAN by 0.2, apart from two sites in Si₃N₄. Where we compared them, HSE06's gaps of such cells lay from about 1.5 eV under measured ones (SiO₂ and AlN) to about 1 over (Nb₂O₅), so whether a level near an edge is in a real film's gap isn't settled.", "check_against_measurements": "In HSE06, eleven vertical levels in amorphous oxides were 0.9 eV from measured absorption, photoemission and detrapping energies (root mean square), which misses our bar of 0.6, though an absorption also has the attraction that these leave out. The error in a change was 1.2 eV, against 2.1 for predicting none. HSE06's thermodynamic levels in two silicate glasses failed against redox potentials in melts: under 80% of pairs were in order, and changes were worse than predicting none. A melt compensates each charge and these cells don't, and the errors follow the defect's charge, by about 1 eV for each unit.", "definitions": "A level is the Fermi level at which two relaxed charges are equal in energy, whatever barrier lies between them. A vertical level keeps the atoms of its first charge, and has no attraction between electron and hole. Each method's edges are its own highest filled and lowest empty levels of the same cell with nothing added. They can be tail states, and they and the film's own traps can lie on the miscoordinated atoms that a fast quench leaves. U is the level at which a charge gains an electron less that at which it loses one. It is given only at sites where every carrier is on or beside the defect, and the spin on the Rh changes in both steps with no bond between anions made or broken, so its mean needn't be the difference of the mean levels. A carrier counts as spread if under about half of it lies in a sphere of 15 atoms' volume. So small a cell can't hold a shallow, hydrogen-like state. A state with no unpaired electron is spin-restricted. Each method has its own state of each charge, which is the lowest that it found, except that one with a spread carrier has to be 0.7 eV lower to count, and one with a carrier trapped elsewhere 0.5 eV. Charges that weren't tried can be lower, as the film itself can trap further carriers. A bond is any contact within 0.45 Å of the covalent radii's sum that no third atom bridges at over 80°. Formation energies have the Fermi level at the method's own valence edge, and exchange atoms with fcc Rh and fcc Al. They leave out what the glass itself gained, where undoing the defect shows a gain. If the Rh held all the change, its formal valence would be the charge plus 3. An atom's spin or share is that in its Voronoi cell.", "charges_tried": ["+1", "0", "−1", "−2"], "site": "2 of 6", "place_angstrom": [10.55, 3.86, 3.59], "bonds_of_the_Al_that_was_there_in_r2scan": "O at 1.76, O at 1.77, O at 1.78, O at 1.82 Å", "the_host_cells_atoms_by_number_of_bonds_in_r2scan": {"Al": {"4": 13, "5": 8, "6": 7}, "Hf": {"6": 6, "7": 7, "8": 1}, "O": {"2": 2, "3": 49, "4": 19}}, "structure_before_relaxing_made_from_the_r2scan_host": {"lattice_angstrom": [[10.732, -0.236, -0.228], [-0.23, 10.615, 0.02], [-0.227, 0.023, 10.949]], "positions_angstrom": {"Al1": [4.7, 9.43, 9.65], "Al2": [2.92, 1.14, 8.83], "Al3": [5.49, 3.4, 0.52], "Al4": [5.31, 6.59, 3.25], "Al5": [2.24, 4.52, 8.93], "Al6": [5.73, 9.26, 7.14], "Al7": [6.22, 8.2, 0.74], "Al8": [2.58, 7.55, 4.81], "Al9": [5.25, 9.54, 4.17], "Al10": [9.05, 7.23, 0.06], "Al11": [7.95, 2.32, 3.15], "Al12": [4.5, 2.11, 3.25], "Al13": [7.86, 7.38, 3.32], "Al14": [5.04, 6.18, 6.59], "Al15": [5.91, 1.43, 9.15], "Al16": [9.43, 2.27, 7.7], "Al17": [-0.6, 1.37, 5.15], "Al18": [4.65, 0.27, 1.13], "Al19": [2.67, 4.89, 3.55], "Al20": [5.08, 3.78, 8.22], "Al21": [0.62, 2.43, 10.45], "Al22": [8.09, 4.91, 1.52], "Al23": [1.06, 1.83, 2.57], "Al24": [8.66, 4.99, 9.36], "Al25": [5.43, 4.01, 4.84], "Al26": [6.66, 6.83, 8.88], "Al27": [0.74, 5.28, 6.14], "Hf28": [8.53, -0.19, 9.1], "Hf29": [0.55, 10.45, 7.16], "Hf30": [2.9, 3.01, 6.3], "Hf31": [6.69, 1.67, 5.87], "Hf32": [3.79, 6.57, 0.07], "Hf33": [2.6, 7.97, 8.03], "Hf34": [10.46, 7.96, 4.89], "Hf35": [9.47, 9.7, 1.72], "Hf36": [1.23, 9.52, 10.48], "Hf37": [2.37, 10.08, 3.18], "Hf38": [0.43, 5.35, 0.76], "Hf39": [8.85, 2.06, 0.38], "Hf40": [9.8, 7.6, 8.19], "Hf41": [8.47, 5.2, 6.17], "O42": [7.37, 1.32, 10.04], "O43": [5.61, 3.12, 9.79], "O44": [8.56, 1.0, 2.12], "O45": [9.34, 3.96, -0.15], "O46": [6.26, 10.12, 8.63], "O47": [1.96, 6.53, 0.77], "O48": [9.52, 6.05, 1.44], "O49": [4.96, 7.33, 1.59], "O50": [9.13, 8.64, 3.42], "O51": [10.24, 9.81, 8.72], "O52": [1.07, 6.51, 4.94], "O53": [5.51, 7.72, 10.0], "O54": [2.69, 1.59, 3.19], "O55": [4.2, 3.96, 3.42], "O56": [10.38, 6.22, 6.79], "O57": [1.9, 4.11, 4.96], "O58": [4.45, 4.78, 0.48], "O59": [4.18, 9.16, 7.9], "O60": [0.35, -0.11, 5.1], "O61": [10.02, 4.21, 5.24], "O62": [8.95, 3.92, 7.9], "O63": [4.89, 0.15, 2.99], "O64": [1.16, 4.1, 10.24], "O65": [5.64, 5.45, 8.22], "O66": [8.44, 1.53, 4.71], "O67": [5.61, 9.82, 0.44], "O68": [3.46, 6.46, 3.61], "O69": [-0.24, 8.7, 0.62], "O70": [7.01, 5.95, 2.56], "O71": [1.09, 4.65, 2.64], "O72": [3.33, 3.12, 8.55], "O73": [2.4, 1.25, 7.08], "O74": [1.44, 8.68, 6.45], "O75": [8.18, 8.29, 9.41], "O76": [8.15, 6.2, 7.97], "O77": [7.16, 3.35, 1.19], "O78": [6.3, 2.51, 3.73], "O79": [7.91, 8.2, 1.21], "O80": [7.03, 3.76, 5.82], "O81": [9.57, 8.8, 6.56], "O82": [0.73, 0.12, 2.37], "O83": [0.29, 2.5, 1.15], "O84": [4.73, 2.02, 1.36], "O85": [9.45, 0.06, -0.01], "O86": [5.92, 10.25, 5.67], "O87": [3.42, 6.95, 6.39], "O88": [2.99, 6.09, 9.05], "O89": [5.65, 2.14, 7.56], "O90": [9.93, 6.18, 9.88], "O91": [-0.16, 1.77, 6.82], "O92": [1.49, 4.33, 7.38], "O93": [4.53, 2.18, 5.2], "O94": [6.24, 8.18, 3.67], "O95": [9.89, 1.83, 9.33], "O96": [4.4, 0.63, 9.7], "O97": [8.98, 3.76, 2.75], "O98": [2.82, 10.04, 1.22], "O99": [1.99, 10.06, 8.61], "O100": [8.11, 1.12, 7.39], "O101": [6.15, 7.59, 7.14], "O102": [7.46, 5.95, 10.43], "O103": [1.76, 1.18, 10.21], "O104": [3.13, 8.56, 10.18], "O105": [1.31, 8.53, 3.74], "O106": [0.9, 7.92, 9.18], "O107": [0.13, 2.37, 3.92], "O108": [3.63, 9.02, 4.52], "O109": [5.69, 5.81, 4.9], "O110": [8.69, 6.62, 4.74], "O111": [4.43, 4.34, 6.48], "Rh112": [10.55, 3.86, 3.59]}}, "gap_in_hse06_ev": 5.89, "gap_in_r2scan_ev": 4.81, "levels": [{"charges": "+1/0", "above_valence_edge_in_hse06_ev": 0.91, "below_conduction_edge_in_hse06_ev": 4.97, "above_valence_edge_in_r2scan_ev": 0.41}, {"charges": "0/−1", "above_valence_edge_in_hse06_ev": 3.4, "below_conduction_edge_in_hse06_ev": 2.49, "above_valence_edge_in_r2scan_ev": 2.66}, {"charges": "−1/−2", "above_valence_edge_in_hse06_ev": 3.7, "below_conduction_edge_in_hse06_ev": 2.18, "above_valence_edge_in_r2scan_ev": 2.77}], "vertical_levels": [{"from_charge": "+1", "to_charge": "0", "above_valence_edge_in_hse06_ev": 2.17, "below_conduction_edge_in_hse06_ev": 3.71}, {"from_charge": "0", "to_charge": "+1", "above_valence_edge_in_hse06_ev": -0.13, "below_conduction_edge_in_hse06_ev": 6.02, "notes_on_hse06": ["Here it lies within the valence band."]}, {"from_charge": "0", "to_charge": "−1", "above_valence_edge_in_hse06_ev": 4.92, "below_conduction_edge_in_hse06_ev": 0.97}, {"from_charge": "−1", "to_charge": "0", "above_valence_edge_in_hse06_ev": 1.97, "below_conduction_edge_in_hse06_ev": 3.91}, {"from_charge": "−1", "to_charge": "−2", "above_valence_edge_in_hse06_ev": 5.66, "below_conduction_edge_in_hse06_ev": 0.23}, {"from_charge": "−2", "to_charge": "−1", "above_valence_edge_in_hse06_ev": 1.99, "below_conduction_edge_in_hse06_ev": 3.9}], "u_by_charge_in_hse06_ev": {"0": 2.48, "−1": 0.31}, "states_in_hse06": [{"charge": "+1", "unpaired_electrons": 1, "carriers": "on or beside the defect", "lowest_of_the_charges_tried_at_fermi_levels": "below 0.91 eV", "formation_energy_in_r2scan_ev": 6.28, "correction_included_in_hse06_ev": 0.29, "bonds_of_the_added_Rh": "O at 1.90, O at 1.97, O at 1.98, O at 2.04, O at 2.05, O at 2.09 Å", "atoms_with_most_spin": [{"atom": "Rh112", "spin": 0.68}, {"atom": "O97", "spin": 0.11, "from_the_added_atom_angstrom": 2.0, "bonds": "Al at 1.86, Rh at 1.97, Al at 2.00 Å"}], "unpaired_electrons_tried_in_either_method": [1, 3, 5], "starts": {"HSE06": 1, "r²SCAN": 12}, "largest_force_ev_per_angstrom": 0.044, "relaxed_positions_of_atoms_that_moved_over_0.15_angstrom": {"Al19": [2.83, 4.81, 3.38], "Al27": [0.56, 5.33, 6.31], "O52": [0.75, 6.19, 4.74], "O55": [4.36, 3.95, 3.37], "O57": [1.95, 4.05, 4.78], "O61": [9.91, 4.07, 5.52], "O71": [1.38, 4.4, 2.39], "O97": [9.07, 3.9, 2.89], "Rh112": [10.83, 4.11, 3.76]}}, {"charge": "0", "unpaired_electrons": 0, "carriers": "on or beside the defect", "lowest_of_the_charges_tried_at_fermi_levels": "above 0.91 eV and below 3.40 eV", "formation_energy_in_r2scan_ev": 6.69, "bonds_of_the_added_Rh": "O at 1.91, O at 1.98, O at 2.03, O at 2.08, O at 2.08, O at 2.40 Å", "unpaired_electrons_tried_in_either_method": [0, 2, 4], "starts": {"HSE06": 1, "r²SCAN": 12}, "largest_force_ev_per_angstrom": 0.02, "relaxed_positions_of_atoms_that_moved_over_0.15_angstrom": {"Al11": [8.11, 2.28, 3.26], "Al19": [2.9, 4.75, 3.35], "Al22": [8.13, 4.9, 1.76], "Al23": [1.17, 2.07, 2.49], "Al27": [0.64, 5.37, 6.25], "O52": [0.94, 6.4, 4.84], "O55": [4.47, 3.95, 3.35], "O57": [2.03, 4.09, 4.8], "O61": [9.99, 4.1, 5.5], "O71": [1.48, 4.21, 2.36], "O78": [6.42, 2.23, 3.73], "O82": [0.77, 0.28, 2.37], "O97": [9.02, 3.81, 2.92], "Rh112": [10.91, 4.06, 3.75]}}, {"charge": "−1", "unpaired_electrons": 1, "carriers": "on or beside the defect", "lowest_of_the_charges_tried_at_fermi_levels": "above 3.40 eV and below 3.70 eV", "formation_energy_in_r2scan_ev": 9.35, "correction_included_in_hse06_ev": -0.03, "bonds_of_the_added_Rh": "O at 2.02, O at 2.09, O at 2.10, O at 2.12, O at 2.14 Å", "atoms_with_most_spin": [{"atom": "Rh112", "spin": 0.79}, {"atom": "O107", "spin": 0.13, "from_the_added_atom_angstrom": 2.1, "bonds": "Al at 1.69, Al at 1.72, Rh at 2.10 Å"}], "other_minima": [{"uncorrected_energy_over_this_in_hse06_ev": 0.19, "unpaired_electrons": 1}, {"uncorrected_energy_over_this_in_hse06_ev": 0.41, "unpaired_electrons": 3}], "unpaired_electrons_tried_in_either_method": [1, 3], "starts": {"HSE06": 3, "r²SCAN": 14}, "largest_force_ev_per_angstrom": 0.014, "relaxed_positions_of_atoms_that_moved_over_0.15_angstrom": {"Al11": [8.12, 2.23, 3.28], "Al19": [2.89, 4.75, 3.36], "Al23": [1.17, 2.07, 2.52], "Hf38": [0.4, 5.18, 0.79], "O55": [4.47, 3.96, 3.36], "O57": [2.0, 4.16, 4.81], "O61": [9.94, 4.16, 5.39], "O66": [8.53, 1.48, 4.84], "O71": [1.57, 4.14, 2.29], "O78": [6.43, 2.2, 3.72], "O82": [0.83, 0.25, 2.3], "O107": [0.21, 2.22, 3.94], "Rh112": [10.84, 4.09, 3.59]}}, {"charge": "−2", "unpaired_electrons": 2, "carriers": "on or beside the defect", "lowest_of_the_charges_tried_at_fermi_levels": "above 3.70 eV", "formation_energy_in_r2scan_ev": 12.11, "correction_included_in_hse06_ev": 0.22, "bonds_of_the_added_Rh": "O at 2.13, O at 2.29, O at 2.31, O at 2.43, O at 2.50 Å", "atoms_with_most_spin": [{"atom": "Rh112", "spin": 1.7}], "unpaired_electrons_tried_in_either_method": [0, 2, 4], "starts": {"HSE06": 1, "r²SCAN": 16}, "largest_force_ev_per_angstrom": 0.035, "relaxed_positions_of_atoms_that_moved_over_0.15_angstrom": {"Al3": [5.34, 3.38, 0.46], "Al11": [8.17, 2.17, 3.32], "Al12": [4.64, 2.07, 3.27], "Al17": [-0.34, 1.61, 5.18], "Al19": [2.91, 4.72, 3.45], "Al22": [7.97, 4.91, 1.4], "Al23": [1.18, 2.29, 2.58], "Al27": [0.73, 5.13, 5.99], "Hf35": [9.57, 9.82, 1.79], "Hf37": [2.21, 10.23, 3.32], "Hf38": [0.41, 5.14, 0.8], "Hf39": [8.76, 2.15, 0.5], "O52": [1.06, 6.41, 4.82], "O54": [2.77, 1.71, 3.27], "O55": [4.54, 3.97, 3.38], "O57": [2.15, 4.12, 4.94], "O58": [4.27, 4.73, 0.41], "O60": [0.7, 0.15, 5.06], "O61": [9.94, 4.03, 5.52], "O66": [8.62, 1.46, 4.87], "O71": [1.72, 4.15, 2.28], "O77": [7.0, 3.48, 0.95], "O78": [6.47, 2.1, 3.72], "O82": [0.74, 0.4, 2.38], "O97": [8.79, 3.57, 2.45], "O107": [0.11, 2.6, 3.88], "Rh112": [10.54, 4.59, 3.12]}}]}